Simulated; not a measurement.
{"formula": "Ca2Zr2BiSb", "space_group": "P4mm", "property": "orbital make-up of the electronic states", "method": {"name": "r²SCAN+rVV10, with Löwdin's projections of the states", "program": "our DFT code", "known_error": "In our tests on 61 crystals, our DFT code and VASP agreed within 0.05 eV on a centre and 1 point on a share nine times in ten, but another choice of orbitals often changes a share by 10 to 60% of itself, and typically moves a centre by 0.1 eV, or by 0.3 for an early metal's d and 0.7 for a metal's p."}, "notes": ["Our DFT code projects the states on free atoms' orbitals, made orthogonal by Löwdin's method, and our own script averages over energy, so counts and shares are approximate.", "A shell's centre is the mean energy of the middle 80% of its filled states, over all its element's atoms, and its marks are the means around their 10% and 90% points. Its count includes its share of the bonds, so a formally empty shell has one too.", "Energies are from the Fermi level, and states are counted down to −17 eV. A shell may have gaps between its marks, so its centre is a mean and needn't be a level. Weight in a distant band can pull a mark far out, and the centre too.", "Densities of states are of both spins, and are converged to about 5%, except beside narrow peaks and in dips. Those at the Fermi level are averaged over about 0.1 eV, so beside a steep edge they take in its tail.", "The rest of the states lies in shells that aren't named, such as most elements' outer s, or in no orbital, as between the atoms. Most metals' empty p shells aren't projected on, so their neighbours' counts and shares take in part of that weight.", "The empty d shell of Ca is projected on for the shares, and not for the counts.", "The d shell of Ca is wide enough to take in part of the neighbours' states, so its weight at the Fermi level can be too high.", "These states are calculated without spin–orbit coupling, which would split Bi 6p and Sb 5p."], "structure": {"cell": {"a": 4.402, "c": 8.355}, "sites": [["Ca", "1a", 0, 0, 0], ["Ca", "1b", 0.5, 0.5, 0.3144], ["Zr", "2c", 0.5, 0, 0.6632], ["Bi", "1a", 0, 0, 0.3971], ["Sb", "1b", 0.5, 0.5, 0.9183]], "relaxed_in": "r²SCAN+rVV10", "starting_structure": "a calculated one from the Open Quantum Materials Database"}, "values": {"filled_shells": {"Zr 4d": {"electrons_per_atom": 3.3, "centre_eV": -1.25, "lower_mark_eV": -4.0, "upper_mark_eV": -0.3}, "Bi 6s": {"electrons_per_atom": 1.7, "centre_eV": -11.3, "lower_mark_eV": -11.6, "upper_mark_eV": -10.1}, "Bi 6p": {"electrons_per_atom": 4.4, "centre_eV": -2.85, "lower_mark_eV": -4.1, "upper_mark_eV": -1.4}, "Sb 5s": {"electrons_per_atom": 1.6, "centre_eV": -9.75, "lower_mark_eV": -10.1, "upper_mark_eV": -8.3}, "Sb 5p": {"electrons_per_atom": 4.4, "centre_eV": -2.97, "lower_mark_eV": -4.2, "upper_mark_eV": -1.6}}, "states_at_the_fermi_level_per_eV_per_atom": 0.27, "mean_states_per_eV_per_atom_in_ranges_from_the_fermi_level": {"−1.5 to 0 eV": 0.69, "−0.3 to 0 eV": 0.42, "0 to 0.3 eV": 0.24, "0 to 1.5 eV": 0.61}, "shares_at_the_fermi_level_percent": {"Zr 4d": 81, "Ca 3d": 8, "Sb 5p": 2, "Bi 6p": 2, "the rest": 8}, "states_at_the_fermi_level_per_eV_per_atom_of_its_element": {"Ca 3d": 0.063, "Zr 4d": 0.65, "Bi 6s": 0.002, "Bi 6p": 0.025, "Sb 5s": 0.002, "Sb 5p": 0.027}}, "ground_state": {"method": "r²SCAN+rVV10", "program": "our DFT code", "energy_above_hull_meV_per_atom": 56, "magnetic_order": "none"}, "notes_on_the_results": {"notes": ["Within 1.5 eV of the Fermi level the density of states, per eV and atom and averaged over about 0.1 eV, is highest (1.74) at −0.65 eV. It stays above half of that from −0.88 to −0.38 eV. Within 1.5 eV of the Fermi level it is lowest (0.12) at −1.30 eV."]}, "run_times": {"this_property": ["Our DFT code, r²SCAN+rVV10 single point with density of states, 4 runs (6 atoms, 1,800-point k-mesh for the density of states, spin-polarised): from 32 s (320 k-points) to 65 s (1,008 k-points) on 16 vCPUs (AMD EPYC), summing to 3.4 min.", "Of these, the runs added for the analysis of the shells (methods run: r²SCAN+rVV10) used 26 vCPU-minutes.", "Of these, the runs added for the analysis of the Fermi level (methods run: r²SCAN+rVV10) used 28 vCPU-minutes.", "A calculation may also rest on runs that weren't added for it."]}}